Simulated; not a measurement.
{"material": "amorphous Si₀.₇Al₀.₃O₁.₈₅ on monolayer MoTe₂", "family": "amorphous insulators on monolayer channels", "design": {"channel": "MoTe2", "host": "Si", "guest": "Al", "share": 0.3, "nitrogen": 0}, "what": "one cell of amorphous Si₀.₇Al₀.₃O₁.₈₅", "formula": "Al12O74Si28", "method": "Quenched from the melt with the learned potential PET-MAD, which also gave the vibrations, and relaxed with its cell in r²SCAN (our DFT code). The gap with vibrations is from one snapshot, so its difference from the gap at rest is noisy. A gap is at Γ. It passes over one filled level for every 20 anions, and up to as many empty ones that are spread over fewer than ten atoms. The optical permittivity is from r²SCAN in VASP.", "check_against_measurements": {"summary": "This method failed its check, against 20 barriers for holes by photoemission on MoS₂ and WS₂ of one or more layers. A change of insulator was 1.31 eV off (root mean square), where 0.5 was allowed and predicting no change gives 1.28. The values were 1.0 eV off, and the worst, one each of TiO₂ and ZnO, 2.5 eV. Three changes of channel on silica were 0.95 eV off, against 0.57. Six conduction edges by internal photoemission were from 0.4 eV too low to 1.4 eV too high. These figures are from before hydrogen was tethered to the anions in the melt. The channel's gap, which the barrier for electrons subtracts, is unchecked, as are the density, the permittivity and the bonds.", "properties": {}}, "caveats": ["By our own rule, a cell is partly crystallised if its cations' strongest Bragg peak is over half a perfect crystal's. Glassy ones have 0.15 to 0.4 of it, and some lie between.", "The hybrid's gaps of these glasses can miss those of real films by about 2 eV either way. Silica's is 9.9 eV against a measured 8.9 (Afanas'ev and Stesmans, 2000)."], "quench_ps": 13.8, "partly_crystallised": false, "density_g_cm3": 2.446, "optical_permittivity_zz": 2.284, "gap_ev": {"r2scan": 5.439, "hse06": 6.563, "dielectric_dependent_pbe0": 9.28, "dielectric_dependent_pbe0_with_vibrations": 9.005}, "cations": {"Al": {"anions_around": 4.167, "median_bond_angstrom": 1.772}, "Si": {"anions_around": 4.0, "median_bond_angstrom": 1.62}}, "largest_force_left_ev_angstrom": 0.046, "structure_from_learned_potential": {"lattice_angstrom": [[11.599, 0.0, 0.0], [0.0, 11.599, 0.0], [0.0, 0.0, 11.599]], "sites_fractional": [["O", 0.3904, 0.647, 0.4449], ["O", 0.9751, 0.4474, 0.1312], ["O", 0.4422, 0.0935, 0.039], ["Si", 0.2504, 0.2039, 0.5447], ["O", 0.6882, 0.4482, 0.8939], ["Si", 0.4056, 0.1078, 0.899], ["Si", 0.3934, 0.366, 0.8724], ["O", 0.0969, 0.6308, 0.0223], ["Si", 0.9155, 0.0346, 0.7249], ["O", 0.2918, 0.0199, 0.8867], ["O", 0.6753, 0.3916, 0.6623], ["O", 0.841, 0.6031, 0.9802], ["O", 0.956, 0.1609, 0.6792], ["O", 0.7626, 0.4898, 0.4694], ["O", 0.2385, 0.0835, 0.4796], ["Si", 0.7905, 0.4598, 0.3362], ["Al", 0.4947, 0.3241, 0.6174], ["Si", 0.3541, 0.7194, 0.7242], ["O", 0.1595, 0.5332, 0.5233], ["Si", 0.8369, 0.0906, 0.1329], ["O", 0.7959, 0.576, 0.257], ["Al", 0.1796, 0.9635, 0.4168], ["Al", 0.7288, 0.8955, 0.6157], ["Si", 0.6756, 0.6317, 0.2108], ["O", 0.4352, 0.0113, 0.2399], ["O", 0.0625, 0.2534, 0.2137], ["O", 0.2749, 0.7353, 0.076], ["O", 0.5356, 0.4483, 0.5067], ["Si", 0.7388, 0.8834, 0.2179], ["O", 0.349, 0.2316, 0.8796], ["O", 0.7555, 0.9794, 0.1123], ["O", 0.1731, 0.3052, 0.4809], ["Al", 0.1878, 0.4957, 0.984], ["O", 0.1037, 0.0809, 0.0269], ["O", 0.2559, 0.8373, 0.4217], ["O", 0.9519, 0.0388, 0.1936], ["Si", 0.1225, 0.6243, 0.6236], ["O", 0.1269, 0.8601, 0.9623], ["Al", 0.087, 0.1113, 0.1902], ["O", 0.0699, 0.3638, 0.6992], ["O", 0.5037, 0.0815, 0.4297], ["Al", 0.4953, 0.4995, 0.0691], ["O", 0.8685, 0.4173, 0.7761], ["O", 0.2366, 0.6475, 0.6995], ["O", 0.6862, 0.3849, 0.2811], ["Si", 0.1847, 0.4337, 0.4305], ["Si", 0.6192, 0.1184, 0.4985], ["Al", 0.9998, 0.9029, 0.2709], ["Al", 0.4125, 0.9519, 0.1022], ["O", 0.4735, 0.6466, 0.7293], ["O", 0.4369, 0.6121, 0.9946], ["O", 0.0594, 0.2209, 0.8653], ["Si", 0.6065, 0.689, 0.7307], ["O", 0.2373, 0.4506, 0.1194], ["Si", 0.9961, 0.1243, 0.9406], ["Si", 0.0122, 0.3786, 0.2438], ["O", 0.6398, 0.9439, 0.2955], ["O", 0.6584, 0.6668, 0.8605], ["O", 0.4452, 0.4674, 0.2112], ["O", 0.6303, 0.8199, 0.6959], ["O", 0.4631, 0.3761, 0.7527], ["O", 0.5899, 0.1857, 0.6206], ["O", 0.7847, 0.1893, 0.2126], ["O", 0.564, 0.2129, 0.2197], ["Si", 0.0011, 0.4563, 0.7757], ["Al", 0.4351, 0.1628, 0.1799], ["O", 0.3425, 0.7702, 0.8552], ["O", 0.6419, 0.5625, 0.0809], ["O", 0.7727, 0.0169, 0.7219], ["O", 0.8877, 0.1575, 0.0194], ["O", 0.2657, 0.9645, 0.1028], ["Si", 0.3848, 0.7377, 0.9864], ["O", 0.8553, 0.8594, 0.2844], ["Al", 0.9678, 0.5446, 0.0231], ["O", 0.6892, 0.7623, 0.1674], ["Si", 0.679, 0.2459, 0.2825], ["O", 0.3267, 0.2601, 0.2093], ["O", 0.7239, 0.2361, 0.8155], ["Si", 0.2005, 0.9767, 0.9839], ["O", 0.0287, 0.9057, 0.4328], ["O", 0.0236, 0.5761, 0.711], ["O", 0.0639, 0.8005, 0.1756], ["O", 0.1346, 0.0044, 0.2798], ["O", 0.9576, 0.0203, 0.8579], ["Si", 0.738, 0.37, 0.7891], ["O", 0.2814, 0.4496, 0.8797], ["O", 0.1889, 0.18, 0.6712], ["Si", 0.3199, 0.3987, 0.2173], ["O", 0.473, 0.3794, 0.987], ["Si", 0.6615, 0.4917, 0.5632], ["O", 0.313, 0.4426, 0.3604], ["O", 0.6682, 0.6109, 0.6313], ["O", 0.0629, 0.7383, 0.5718], ["O", 0.5789, 0.6095, 0.3051], ["O", 0.9872, 0.9408, 0.6529], ["Si", 0.975, 0.8445, 0.5499], ["Si", 0.5151, 0.9673, 0.3503], ["Si", 0.3702, 0.7813, 0.474], ["Al", 0.6471, 0.1232, 0.7556], ["O", 0.5199, 0.0806, 0.8253], ["Al", 0.4614, 0.5358, 0.3725], ["O", 0.4769, 0.853, 0.4151], ["O", 0.3765, 0.2578, 0.5569], ["O", 0.105, 0.451, 0.3191], ["O", 0.9022, 0.3787, 0.3317], ["O", 0.0446, 0.464, 0.911], ["O", 0.6836, 0.0012, 0.5233], ["Si", 0.7109, 0.5742, 0.9491], ["Si", 0.072, 0.2282, 0.7244], ["O", 0.4703, 0.8375, 0.0331], ["O", 0.3688, 0.8055, 0.6147], ["Si", 0.1377, 0.7616, 0.0673], ["O", 0.688, 0.2087, 0.4176], ["O", 0.8403, 0.8162, 0.5546]]}, "structure_after_r2scan": {"lattice_angstrom": [[11.787, 0.134, 0.184], [0.134, 11.61, 0.029], [0.184, 0.029, 11.383]], "sites_fractional": [["O", 0.3893, 0.6461, 0.4467], ["O", 0.9855, 0.4581, 0.1343], ["O", 0.439, 0.0915, 0.0412], ["Si", 0.2524, 0.1979, 0.541], ["O", 0.6878, 0.4496, 0.8943], ["Si", 0.4064, 0.1079, 0.8993], ["Si", 0.3926, 0.3665, 0.8732], ["O", 0.0944, 0.6338, 0.0162], ["Si", 0.9158, 0.0352, 0.7273], ["O", 0.2962, 0.0216, 0.8862], ["O", 0.685, 0.394, 0.6622], ["O", 0.8397, 0.6016, 0.9749], ["O", 0.9566, 0.1605, 0.6787], ["O", 0.7553, 0.4877, 0.4613], ["O", 0.2433, 0.0792, 0.4723], ["Si", 0.7855, 0.4567, 0.3268], ["Al", 0.4876, 0.3201, 0.6132], ["Si", 0.3514, 0.7221, 0.7268], ["O", 0.1649, 0.5302, 0.5319], ["Si", 0.8379, 0.0898, 0.1334], ["O", 0.7924, 0.5738, 0.2475], ["Al", 0.18, 0.9618, 0.4126], ["Al", 0.7344, 0.8982, 0.6179], ["Si", 0.6739, 0.6338, 0.2067], ["O", 0.4347, 0.0131, 0.2448], ["O", 0.0658, 0.2572, 0.2119], ["O", 0.2707, 0.7277, 0.079], ["O", 0.5345, 0.4433, 0.5079], ["Si", 0.7422, 0.8833, 0.2168], ["O", 0.3502, 0.2325, 0.8806], ["O", 0.764, 0.9777, 0.1081], ["O", 0.1757, 0.301, 0.4799], ["Al", 0.1836, 0.4949, 0.9871], ["O", 0.1046, 0.0783, 0.0275], ["O", 0.2585, 0.8365, 0.4151], ["O", 0.9498, 0.0425, 0.1993], ["Si", 0.1266, 0.6239, 0.6314], ["O", 0.1328, 0.8612, 0.9605], ["Al", 0.0823, 0.1137, 0.1912], ["O", 0.0693, 0.3611, 0.6945], ["O", 0.5077, 0.075, 0.4391], ["Al", 0.498, 0.4996, 0.0656], ["O", 0.872, 0.4139, 0.7812], ["O", 0.2375, 0.6486, 0.7068], ["O", 0.6834, 0.386, 0.2703], ["Si", 0.183, 0.432, 0.4346], ["Si", 0.6207, 0.1183, 0.5002], ["Al", 0.9974, 0.9043, 0.2734], ["Al", 0.4107, 0.9507, 0.1069], ["O", 0.4728, 0.6535, 0.7294], ["O", 0.4387, 0.6109, 0.9899], ["O", 0.0606, 0.2188, 0.8639], ["Si", 0.6038, 0.693, 0.7251], ["O", 0.2365, 0.4555, 0.1238], ["Si", 0.9994, 0.1226, 0.9414], ["Si", 0.0136, 0.3818, 0.2464], ["O", 0.6395, 0.945, 0.293], ["O", 0.66, 0.6683, 0.8534], ["O", 0.4443, 0.47, 0.2115], ["O", 0.629, 0.8237, 0.6903], ["O", 0.4625, 0.3772, 0.75], ["O", 0.589, 0.1879, 0.6236], ["O", 0.777, 0.1859, 0.2117], ["O", 0.5592, 0.2148, 0.2186], ["Si", 0.002, 0.4529, 0.7773], ["Al", 0.4344, 0.1637, 0.1817], ["O", 0.3404, 0.7749, 0.8592], ["O", 0.6395, 0.5675, 0.0772], ["O", 0.7758, 0.0177, 0.7262], ["O", 0.892, 0.1614, 0.022], ["O", 0.2665, 0.9599, 0.1046], ["Si", 0.3826, 0.7354, 0.9899], ["O", 0.8546, 0.861, 0.2864], ["Al", 0.9668, 0.5498, 0.021], ["O", 0.6939, 0.7643, 0.1652], ["Si", 0.6715, 0.248, 0.2786], ["O", 0.3281, 0.2638, 0.2108], ["O", 0.7256, 0.2363, 0.8174], ["Si", 0.2047, 0.9753, 0.9845], ["O", 0.031, 0.9025, 0.433], ["O", 0.0252, 0.5756, 0.7173], ["O", 0.0622, 0.8014, 0.1764], ["O", 0.1307, 0.0055, 0.2783], ["O", 0.9587, 0.0197, 0.8609], ["Si", 0.7424, 0.3698, 0.7891], ["O", 0.2808, 0.4501, 0.8815], ["O", 0.1875, 0.1721, 0.6688], ["Si", 0.3209, 0.4021, 0.2176], ["O", 0.4711, 0.3783, 0.9873], ["Si", 0.6573, 0.4888, 0.5614], ["O", 0.3077, 0.4448, 0.3609], ["O", 0.6601, 0.6124, 0.6216], ["O", 0.069, 0.7382, 0.5769], ["O", 0.5768, 0.6113, 0.303], ["O", 0.9897, 0.9403, 0.6553], ["Si", 0.9791, 0.8423, 0.554], ["Si", 0.5156, 0.9656, 0.3524], ["Si", 0.3689, 0.7811, 0.4723], ["Al", 0.6493, 0.1265, 0.7588], ["O", 0.5234, 0.0804, 0.8273], ["Al", 0.4608, 0.5369, 0.3696], ["O", 0.4774, 0.8495, 0.4142], ["O", 0.3751, 0.2513, 0.5553], ["O", 0.0955, 0.4513, 0.3315], ["O", 0.896, 0.3742, 0.3244], ["O", 0.0457, 0.4604, 0.9129], ["O", 0.6963, 0.007, 0.5232], ["Si", 0.7119, 0.5765, 0.944], ["Si", 0.0709, 0.2254, 0.7205], ["O", 0.4655, 0.8312, 0.0409], ["O", 0.3613, 0.8084, 0.6146], ["Si", 0.1372, 0.7605, 0.0658], ["O", 0.6778, 0.2148, 0.4167], ["O", 0.847, 0.8149, 0.561]]}, "run_times": ["r²SCAN and HSE06 on the channel in our DFT code, 2 runs (3 to 12 atoms): 17 to 235 s each on 16 vCPUs (AMD EPYC, Intel Xeon).", "melt, quench and vibrations of the glass with PET-MAD, 6 runs (114 atoms): 998 to 3,211 s each on 4 vCPUs (AMD EPYC, Intel Xeon).", "r²SCAN relaxation of the glass in our DFT code, 6 runs (114 atoms): 89 to 119 s each on 16 vCPUs (AMD EPYC).", "levels of the glass in our DFT code, once with HSE06 and twice with dielectric-dependent PBE0, 6 runs (114 atoms): 182 to 553 s each on 16 vCPUs (AMD EPYC).", "melt and quench of the film with PET-MAD, 16 runs (166 atoms): 1,006 to 2,527 s each on 4 vCPUs (AMD EPYC, Intel Xeon).", "relaxation of the sheet on the film with PET-MAD and D3, 16 runs (202 atoms): 273 to 831 s each on 4 vCPUs (AMD EPYC, Intel Xeon).", "r²SCAN+rVV10 relaxation of the stack in our DFT code, 16 runs (202 atoms): 99 to 163 s each on 16 vCPUs (AMD EPYC, Intel Xeon)."]}